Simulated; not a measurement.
{"formula": "MnP4O12", "space_group": "Pbcn", "property": "orbital make-up of the electronic states", "method": {"name": "r²SCAN+U (U = 1.7 eV on Mn), with Löwdin's projections of the states", "program": "our DFT code", "known_error": "In our tests on eleven compounds of Cr to Ni, VASP's U, which acts on other orbitals than our DFT code's, gave the d states 1 to 9 points more of the valence edge, in one made the lowest empty state another band's, and moved the d states' centre up by up to 0.4 eV and the anion's p down by up to 0.6 in the five where those were compared, while another choice of orbitals often changes a share by 10 to 60% of itself."}, "notes": ["Our DFT code projects the states on free atoms' orbitals, made orthogonal by Löwdin's method, and our own script averages over energy, so counts and shares are approximate.", "A shell's centre is the mean energy of the middle 80% of its filled states, over all its element's atoms, and its marks are the means around their 10% and 90% points. Its count includes its share of the bonds, so a formally empty shell has one too.", "Energies are from the valence-band top, and states are counted down to −12 eV. A shell may have gaps between its marks, so its centre is a mean and needn't be a level. Weight in a distant band can pull a mark far out, and the centre too.", "The U lowers the filled states of the shell that it acts on and raises the empty ones, so these figures depend on its size.", "The shares of the highest filled and the lowest empty state are means over any states that are degenerate with them. Those within 0.3 eV can differ, since a flatter band nearby can outweigh that state.", "The rest of the states lies in shells that aren't named, such as most elements' outer s, or in no orbital, as between the atoms. Most metals' empty p shells aren't projected on, so their neighbours' counts and shares take in part of that weight.", "The remaining notes are on the crystal's structure and ground state.", "In our tests on oxides, the gap in r²SCAN with a U missed measured ones by 0.5 eV on average, and was about as often too wide as too narrow.", "r²SCAN+U can choose the wrong magnetic order, or give one to a crystal that really has none."], "caution": "Some of these results are doubtful; see the notes after them.", "values": {"filled_shells": {"Mn 3d": {"electrons_per_atom": 4.7, "centre_eV": -4.5, "lower_mark_eV": -6.9, "upper_mark_eV": -1.5}, "P 3p": {"electrons_per_atom": 1.1, "centre_eV": -5.92, "lower_mark_eV": -10.1, "upper_mark_eV": -1.4}, "O 2p": {"electrons_per_atom": 5.0, "centre_eV": -3.26, "lower_mark_eV": -7.8, "upper_mark_eV": -0.5}}, "shares_within_0.3_eV_of_the_valence_band_top_percent": {"O 2p": 92, "P 3p": 4, "Mn 3d": 1, "the rest": 3}, "shares_within_0.3_eV_of_the_conduction_band_bottom_percent": {"Mn 3d": 53, "O 2p": 36, "P 3p": 2, "the rest": 9}, "shares_of_the_highest_filled_state_percent": {"O 2p": 93, "P 3p": 3, "Mn 3d": 1, "the rest": 3}, "shares_of_the_lowest_empty_state_percent": {"Mn 3d": 53, "O 2p": 34, "P 3p": 2, "the rest": 10}, "other_spins_edge_below_the_valence_band_top_eV": 0.04, "other_spins_edge_above_the_conduction_band_bottom_eV": 0.94, "top_and_bottom_have_opposite_spins": false}, "structure": {"cell": {"a": 12.614, "b": 8.231, "c": 8.729}, "sites": [["Mn", "4c", 0, 0.1421, 0.25], ["P", "8d", 0.1461, 0.3143, 0.0031], ["P", "8d", 0.1493, 0.0415, 0.5162], ["O", "8d", 0.0622, 0.2991, 0.1271], ["O", "8d", 0.0625, 0.0291, 0.6348], ["O", "8d", 0.1257, 0.4091, 0.8663], ["O", "8d", 0.1211, 0.1442, 0.3788], ["O", "8d", 0.1846, 0.1316, 0.9623], ["O", "8d", 0.2485, 0.1219, 0.5933]], "relaxed_in": "r²SCAN+U (U = 1.7 eV on Mn)", "starting_structure": "a calculated one from the Materials Project"}, "ground_state": {"method": "r²SCAN+U", "program": "our DFT code", "energy_above_hull_meV_per_atom": 32, "magnetic_order": "ferromagnetic", "kind_of_order_is_decided_in_this_method": false}, "notes_on_the_results": {"notes": ["What a shell has below the lowest energy that is counted, as in the 2s bands of N, O and F, is left out, so its count can be short. That limit may run through a band here, so the marks and centres of P 3p may depend on it.", "The remaining notes are on the crystal's structure and ground state.", "The magnetic order is undecided, since the lowest states are too close to rank with confidence.", "The gap depends on the order: in r²SCAN+U and on the same k-points, another state, with opposed spins and no net moment, has a gap that is 0.06 eV wider."]}, "run_times": {"this_property": ["Our DFT code, r²SCAN+U single point with density of states (68 atoms, 3×3×3 k-mesh, 245-point k-mesh for the density of states, spin-polarised): 6.7 min on 16 vCPUs (AMD EPYC)."]}}